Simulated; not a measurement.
{"property": "adsorption energy", "adsorbate": "H", "adsorbate_name": "hydrogen atom", "adsorbate_formula": "H", "surface": "bare ZrN(100)", "series": ["Adsorption of single atoms on bare ZrN(100), changing the element", "Adsorption of H on the bare (100) faces of cubic nitrides and carbides, changing the compound"], "definition": "The energy of the slab with one adsorbate, less those of the relaxed clean slab and the free adsorbate, so that a negative one means binding. It has no zero-point, thermal or spin–orbit term.", "method": "Plane-wave PAW DFT, with a dipole correction and Gaussian smearing of 0.2 eV, extrapolated to none. r²SCAN+rVV10 relaxed the slabs at a cutoff of 570 eV with a shifted 2×2 mesh, and their energies are single points with a Γ-centred 3×3 mesh. rev-vdW-DF2, vdW-DF2 and RPBE each relaxed the lowest structure and its references again, with no search of its own (so a looser form may be lower in it) and with the slab scaled to its own lattice, at 510 eV (570 for vdW-DF2). The free adsorbate is in a box, at Γ with 0.01 eV of smearing. The DFT code's cutoffs are the middle of a smooth edge, and its single points have its search for lower electronic states. The slab's runs have no spin, and that with the adsorbate was tested for a magnetic state.", "slab": "The slab was cut from the bulk crystal, with 4 atomic layers. The lowest 2 are held at the bulk's places. Its cell has 52 Zr and 52 N, and one adsorbate on one side, which is 0.73 per nm².", "search": "The learned potential PET-MAD with D3 and another learned potential proposed poses from 128 starts and 8 further moves. DFT took a few steps in 7 trials, and went on to relax 2. The search didn't look for reactions with the surface or for sites beneath it, which may lie lower. Starts were put in contact, so a barrier may lie between the gas and a structure here.", "known_errors": "Against 5 measured energies of small molecules on RuO₂, IrO₂ and TiN, r²SCAN+rVV10 failed our check. It missed them by 0.47 eV on average (41% of their mean), mostly binding too strongly. The other methods' errors in the energies were 31% in rev-vdW-DF2, 17% in vdW-DF2 and 36% in RPBE. Against the RPA on its own structures, on Cu, Ru, Mo and TiN, r²SCAN+rVV10 bound molecules more strongly by 0.42 eV on average (44%, in 38 cases), and atoms and radicals by 0.45 eV (12%, in 17). rev-vdW-DF2 did so by 21% and 13%. In 70 random cases, two searches that were at least as thorough as this one differed by over 0.05 eV in five (by up to 1.2 eV, or about 50%), and in a sixth only one of them found a minimum with the molecule whole. So a lower structure is missed in a few per cent or more. In 25 cases, 1.3 to 2 times the area moved the energy by 0.02 eV on average (1%), and 0.19 at most. On ten metallic faces two more held layers moved CO's and O's energies by 0.06 eV on average (2%), and by 0.13 at most.", "doubts": ["Some of these results are doubtful; see the notes after them."], "adsorption_energy_eV": {"r²SCAN+rVV10": -2.66, "rev-vdW-DF2": -2.56, "vdW-DF2": -2.79, "RPBE": -2.36}, "agreement": "The 4 functionals agree on the sign. They span 0.43 eV, or 16% of r²SCAN+rVV10's value.", "the_same_from_half_of_H2_eV": {"r²SCAN+rVV10": -0.33, "rev-vdW-DF2": -0.13, "vdW-DF2": -0.35, "RPBE": -0.07}, "in_r²SCAN+rVV10": {"geometry": {"about": "A bond here is a distance within 0.4 Å of the sum of two covalent radii, or 0.3 Å with H.", "binding": "It is bonded to 1 Zr of the surface.", "bonds_to_the_surface": {"adsorbate H to surface Zr (which had 5 N among its neighbours)": {"ang": [1.94], "bond_index_ICOBI": [0.69]}}, "height_of_its_lowest_H_over_the_outermost_N_and_Zr_ang": 2.1, "largest_move_in_the_slab_but_for_H_ang": {"Zr": 0.23}, "shortest_distance_to_its_periodic_images_ang": 11.67}, "parts_of_the_energy_eV": {"straining_the_slab": 0.37, "joining_the_two_in_those_shapes": -3.03}, "rVV10's_term_within_the_whole_eV": 0.0, "bader_charges_e": {"net_on_the_adsorbate's_atoms": -0.64, "at_its_closest_bonds_before_and_after": {"surface Zr (which had 5 N among its neighbours)": [1.99, 2.15]}}, "work_function_clean_and_covered_eV": [2.3, 2.73], "d_band_centre_of_the_clean_site_from_the_fermi_level_eV": {"Zr": 1.4}, "moments_muB": {"free_adsorbate": 1.0, "clean_slab": 0.0, "slab_with_the_adsorbate": 0.0, "of_which_on_the_adsorbate_by_hirshfeld": 0.0}, "vibrations": {"about": "Harmonic and unscaled. The slab is fixed. Modes against the surface are rough, and those under 100 cm⁻¹ aren't listed.", "adsorbed_per_cm": [1419, 406, 406], "change_of_zero_point_energy_on_adsorption_eV": 0.14}, "other_relaxed_structures": [{"binding": "It is bonded to 2 Zr of the surface.", "closest_bonds": ["adsorbate H to surface Zr (which had 5 N among its neighbours), 2.21 Å", "adsorbate H to surface Zr (which had 5 N among its neighbours), 2.22 Å"], "energy_from_the_same_zero_eV": -2.37}], "structure": {"about": "In Å, from the slab's nearest atom, with z along the outward normal.", "cell_ang": [[11.67, 0.0, 0.0], [0.0, 11.67, 0.0], [0.0, 0.0, 24.0]], "adsorbate": ["H 0.00 0.00 1.94"], "nearest_atoms_of_the_slab": ["Zr 0.00 0.00 0.00", "N -2.25 -0.45 -0.13", "N -0.45 2.25 -0.13", "N 2.25 0.45 -0.13", "N 0.45 -2.25 -0.13", "Zr -1.80 -2.70 -0.22", "Zr 2.69 -1.80 -0.22", "Zr -2.70 1.79 -0.22", "Zr 1.80 2.69 -0.22", "N 0.00 0.00 -2.39"]}}, "as_the_other_functionals_relaxed_it": {"rev-vdW-DF2": {"lattice_longer_by_percent": 0.0, "bond_from_its_H_to_Zr_ang": 1.95}, "vdW-DF2": {"lattice_longer_by_percent": 2.4, "bond_from_its_H_to_Zr_ang": 1.94}, "RPBE": {"lattice_longer_by_percent": 0.9, "bond_from_its_H_to_Zr_ang": 1.95}}, "orbital_levels_from_the_vacuum_eV": {"about": "An empty level within 1.2 eV of the vacuum is left out.", "r²SCAN+rVV10": {"free_adsorbate": {"highest_filled": -7.98}}}, "notes_on_the_results": {"doubts": ["In r²SCAN+rVV10, the DFT code gave the warning density_in_vacuum for the slab with the adsorbate.", "In RPBE, the DFT code gave the warning density_in_vacuum for the slab with the adsorbate."]}, "runs_below": "They are those on the slab with its adsorbate, and any that ran out of memory. The references' had like inputs, and are left out with their warnings. The first steps were stopped after six on purpose, which the DFT code can call a failure.", "run_times": ["relaxations with a learned potential, and not DFT (105 atoms): 6 s on one shared H100.", "search for poses with the learned potential PET-MAD-S 1.6.0 and D3 (105 atoms): 546 s on 16 vCPUs (AMD EPYC).", "r²SCAN+rVV10 first steps from several poses in the DFT code, 2 runs (105 atoms): 438 to 972 s each on 8 vCPUs (AMD EPYC, Intel Xeon).", "r²SCAN+rVV10 forces at displaced structures, for vibrations, in the DFT code (105 atoms): 459 s on 8 vCPUs (AMD EPYC).", "r²SCAN+rVV10 single point, 2 runs (105 atoms): 313 to 1,170 s each on 16 vCPUs (AMD EPYC).", "rev-vdW-DF2 relaxation (105 atoms): 193 s on 8 vCPUs (AMD EPYC).", "rev-vdW-DF2 single point (105 atoms): 106 s on 16 vCPUs (AMD EPYC).", "vdW-DF2 relaxation (105 atoms): 210 s on 8 vCPUs (AMD EPYC).", "vdW-DF2 single point (105 atoms): 137 s on 16 vCPUs (AMD EPYC).", "RPBE relaxation (105 atoms): 134 s on 8 vCPUs (AMD EPYC).", "RPBE single point (105 atoms): 49 s on 16 vCPUs (AMD EPYC)."]}